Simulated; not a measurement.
{"film": "amorphous Al₂O₃", "guest": "Ag", "charge": "0", "method": "Plane-wave PAW DFT in our DFT code, at Γ, in fixed periodic cells with one added atom of the guest. Many starts were proposed by a learned potential, and r²SCAN found every structure here, with a cutoff of 330 eV, coarse grids and a held total spin. Energies are single points at those structures, with a free spin and the program's search for lower electronic states, in r²SCAN, r²SCAN+rVV10 and PBEsol at 570 eV, and in HSE06 and DD-PBE0 at 510 eV. (The cutoffs are smooth, and the program's warnings quote their upper ends, 10% higher.) Another method may prefer another site, spin or path than r²SCAN's. DD-PBE0 is PBE0 with 1/ε∞ of exact exchange, here 0.36. A full shell with a wide gap was tested for a magnetic state only in r²SCAN. There is no spin–orbit coupling, and no thermal or zero-point term. A cell's highest filled and lowest empty Kohn–Sham levels are given where they lie at the guest, shifted for its images, which can put them outside the gap.", "cells": "The film is modelled by 6 periodic cells, with no surface, which were chosen from 8 for a low energy and a wide gap. First the learned potential PET-MAD-S 1.6 quenched them from the melt at a median rate of about 60 K/ps, with springs to keep hot anions from pairing. r²SCAN, in an earlier build of our DFT code, then aged each by keeping whichever of over 100 local disturbances lowered it, and r²SCAN+rVV10 relaxed it to zero stress. This record uses 4 of them.", "check_against_measurements": "This film and charge haven't been checked. In the method's main check, which it missed, singly charged ions' barriers in SiO₂ and As₂Se₃ were about a quarter too low. Six looser comparisons were from 56% too low to 31% too high, and four disputed or doubtful measurements were missed by factors of 2 to 9.", "known_errors": "Cells' barriers scatter by a median 21% of their mean. A missed chain leaves a barrier too high, and a missed site too low. Searched twice as hard from another seed, 11 barriers under 2.8 eV moved by a mean of 7% (37% at worst). Higher ones are usually too high: 11 moved by a mean of 12% (39% at worst), mostly downwards. The RPA, at r²SCAN's structures, differed from 113 full shells' barriers by a mean of 4%, and VASP's r²SCAN from 14 barriers by 1%. In cells four times as large, 9 barriers at charge +1 moved by a mean of 1.4%, and 3 other saddles weren't found again. Real films have rarer and deeper traps, and other defects, than a few small cells do.", "film_alone": {"atoms_in_a_cell": {"Al": 44, "O": 66}, "density_g_per_cm3": 3.18, "r²SCAN_permittivity_at_Γ_as_a_median_of_three_cells": {"static": 7.99, "optical": 2.79}, "gap_at_Γ_eV": {"r²SCAN": 4.46, "r²SCAN+rVV10": 4.38, "PBEsol": 3.7, "HSE06": 5.53, "DD-PBE0": 7.41}}, "definitions": "A cell's barrier is the highest top on the lowest chain of hops found that takes the guest from its lowest site to a site at least 10 Å away, and counts from the lowest site. The search, in r²SCAN, pulled the guest from the low sites in many directions, ran elastic bands between some of them, converged the saddles that mattered, and relaxed to both sides of each. The other methods were run only at the first site and r²SCAN's one or two highest tops, so they can miss their own highest. It's that atom's own barrier, with no field and no other defect. The charge is the whole cell's, and the barrier has no correction for its images. The film's strain energy is that of its atoms as they stand, with the guest taken away, over the untouched film. Its lasting change compares the last site with the first, each emptied and relaxed. Two of the film's atoms count as bonded up to 0.33 Å over their covalent radii's sum, unless both are Si, Ge, B or P and they share two or more N, O or C neighbours. A bond is listed as broken or made only if their distance also changes by over 0.5 Å, and a metal's contacts with metals, Si or Ge aren't listed.", "this_charge's_mean_energy_over_the_stablest_at_mid-gap_eV": {"r²SCAN": 1.3, "HSE06": 1.76}, "mean_barrier_eV": {"PBEsol": 2.89, "HSE06": 3.06, "DD-PBE0": 3.01}, "methods_spread_percent_of_r²SCAN's": 8, "methods_agree_on_the_cells'_order": false, "rates": {"about": "log₁₀ of the rate a second of such a move, from each method's mean barrier, with an assumed prefactor of 10¹³ a second, no field, and the film and the charge unchanged. An error of 0.2 eV is 1.5 powers of ten at 400 °C.", "100 °C": {"r²SCAN": -29.4, "r²SCAN+rVV10": -29.4, "PBEsol": -26.0, "HSE06": -28.3, "DD-PBE0": -27.7, "r²SCAN's_slowest_and_fastest_cells": [-33.7, -25.7]}, "400 °C": {"r²SCAN": -10.5, "r²SCAN+rVV10": -10.5, "PBEsol": -8.6, "HSE06": -9.9, "DD-PBE0": -9.5, "r²SCAN's_slowest_and_fastest_cells": [-12.9, -8.5]}}, "by_cell": {"cell 1": {"search": "9 paths that a learned potential proposed, 309 pulls and 12 bands met 55 sites and 30 converged saddles, in 9,583 force calls, of which the last 4,752 gained little or nothing.", "barrier_eV": {"r²SCAN+rVV10": 3.47, "PBEsol": 3.44, "HSE06": 3.4, "DD-PBE0": 3.3}, "r²SCAN": {"lowest_site": {"film's_bonds_changed": "none", "neighbours_Å": "O 2.34, O 2.50, O 2.51, Al 2.72", "guest's_Bader_charge_e": 0.16, "cell's_moment_μB": 1.0, "guest's_Hirshfeld_moment_μB": 0.3, "highest_filled_level": {"over_the_film's_valence_edge_eV": 3.37, "share_on_the_guest": 0.33}, "film's_strain_energy_eV": 0.39, "atoms_within_3.6_Å_of_the_guest_xyz": "O 1.47 -1.75 0.48; O 1.31 2.13 0.10; O -2.22 -0.49 1.08; Al -2.65 0.38 -0.45; O 0.20 1.26 -2.49; O 2.84 0.25 -1.00; O -2.15 -0.04 -2.13; Al 0.71 2.60 -1.48; Al 0.19 -2.99 0.80; Al 2.51 -1.53 -1.17; Al 2.99 1.46 0.28; O 1.69 -0.93 -2.76; O -0.37 0.39 3.41; Al -1.99 -0.33 2.86; O -0.64 3.07 1.63; Al 2.80 -1.28 1.80; O -0.87 3.30 -1.08; O 3.01 0.49 1.88"}, "highest_top": {"distance_from_the_lowest_site_Å": 6.2, "film's_bonds_changed_since_then": {"broken": {"Al–O": 2}}, "neighbours_Å": "O 2.16, O 2.19, O 2.31, O 2.60", "guest's_Bader_charge_e": 0.54, "cell's_moment_μB": 1.0, "guest's_Hirshfeld_moment_μB": 0.01, "film's_strain_energy_eV": 5.84, "atoms_within_3.6_Å_of_the_guest_xyz": "O -0.56 2.01 -0.57; O 0.61 -2.08 0.26; O -0.14 0.00 2.31; Al -0.33 1.34 -2.15; O 2.28 1.18 0.44; O -2.65 0.73 0.91; Al 0.89 -1.86 2.06; Al -2.24 2.16 -0.15; O -0.96 -0.12 -2.97; O 1.39 1.43 -2.50; Al 3.19 -0.25 0.66; Al 2.54 1.78 -1.21; O 3.03 -1.11 -0.87; Al 1.90 -2.48 -1.19; Al 1.02 1.15 2.98; Al -1.99 0.34 2.67; Al -0.68 -3.26 -0.48; O -1.97 -2.34 -1.41; O 2.54 -1.15 2.05"}, "hops": [{"top_eV": 2.4, "neighbours_at_the_top_Å": "O 2.15, O 2.22, O 2.29, O 2.29, Al 2.58", "next_site_eV": 0.78, "neighbours_there_Å": "O 2.36, O 2.43, O 2.49, O 2.50, Al 2.54", "guest_moves_Å": 5.3, "film's_largest_move_Å": 0.3}, {"neighbours_at_the_top_Å": "O 2.16, O 2.19, O 2.31, O 2.60", "next_site_eV": 3.23, "neighbours_there_Å": "O 2.19, O 2.23, O 2.26", "guest_moves_Å": 1.5, "film's_largest_move_Å": 2.2, "lesser_sites_passed": 1}, {"top_eV": 3.42, "neighbours_at_the_top_Å": "O 2.10, O 2.20, O 2.27", "next_site_eV": 2.72, "neighbours_there_Å": "O 2.25, O 2.25, O 2.41, O 2.62", "guest_moves_Å": 4.1, "film's_largest_move_Å": 0.6, "lesser_sites_passed": 2}, {"top_eV": 2.89, "neighbours_at_the_top_Å": "O 2.27, O 2.27, O 2.37, O 2.65", "next_site_eV": 0.05, "neighbours_there_Å": "O 2.33, O 2.42", "guest_moves_Å": 0.3, "film's_largest_move_Å": 2.1}, {"top_eV": 1.97, "neighbours_at_the_top_Å": "O 2.27, O 2.35, O 2.51, O 2.60, Al 2.81", "next_site_eV": 1.75, "neighbours_there_Å": "O 2.31, O 2.42, O 2.51, O 2.62, Al 2.87", "guest_moves_Å": 0.3, "film's_largest_move_Å": 1.6, "lesser_sites_passed": 1}, {"top_eV": 3.32, "neighbours_at_the_top_Å": "O 2.28, Al 2.32, O 2.38, Al 2.42, O 2.42, O 2.48", "next_site_eV": 1.12, "guest_moves_Å": 4.1, "film's_largest_move_Å": 0.4}], "film's_bonds_changed_at_the_end": {"broken": {"Al–O": 2}, "made": {"Al–O": 2}}, "lasting_change_in_the_film_eV": 0.0}}, "cell 2": {"search": "18 paths that a learned potential proposed, 312 pulls and 18 bands met 79 sites and 50 converged saddles, in 10,092 force calls, of which the last 5,058 gained little or nothing.", "barrier_eV": {"PBEsol": 2.98, "HSE06": 3.03, "DD-PBE0": 2.98}, "r²SCAN": {"lowest_site": {"film's_bonds_changed": "none", "neighbours_Å": "O 2.33, O 2.33, O 2.45, Al 2.63, Al 3.02", "guest's_Bader_charge_e": 0.12, "cell's_moment_μB": 1.0, "guest's_Hirshfeld_moment_μB": 0.31, "highest_filled_level": {"over_the_film's_valence_edge_eV": 3.26, "share_on_the_guest": 0.33}, "film's_strain_energy_eV": 0.47, "atoms_within_3.6_Å_of_the_guest_xyz": "O -1.65 1.47 -0.73; O -0.74 -2.15 -0.50; O 2.27 0.25 0.90; Al 2.10 1.53 -0.44; O -0.41 -1.36 2.44; Al 0.00 -2.81 0.99; O -2.36 0.60 1.76; Al -1.74 0.75 -2.36; Al -1.04 0.30 2.82; O 0.99 2.89 -0.44; O 1.68 -2.59 0.38; Al -0.79 -1.95 -2.30; O -0.60 -0.39 -3.22; Al -0.69 3.06 -1.15; O -2.52 -1.28 -1.81; Al -2.58 2.11 0.72; Al 3.06 -1.36 0.67; Al -2.53 -2.41 -0.35; O 2.56 1.21 -2.16"}, "highest_top": {"distance_from_the_lowest_site_Å": 4.7, "film's_bonds_changed_since_then": {"broken": {"Al–O": 2}, "made": {"Al–O": 2}}, "neighbours_Å": "O 2.21, O 2.24, O 2.46, Al 2.49, O 2.66", "guest's_Bader_charge_e": 0.02, "cell's_moment_μB": 1.0, "guest's_Hirshfeld_moment_μB": 0.29, "highest_filled_level": {"over_the_film's_valence_edge_eV": 2.94, "share_on_the_guest": 0.31}, "film's_strain_energy_eV": 3.27, "atoms_within_3.6_Å_of_the_guest_xyz": "O -0.27 1.83 1.19; O 1.00 -1.73 -1.02; O 2.17 0.94 0.68; Al -1.60 0.90 -1.67; Al 0.48 0.81 2.48; O -0.15 -1.88 1.88; O -1.80 -0.97 -1.80; Al -0.62 -2.26 -1.64; Al 0.86 -2.68 0.57; Al -2.05 1.52 1.32; O -2.46 1.91 -0.46; O -0.39 1.87 -2.51; O -1.28 0.42 2.91; Al 2.56 -1.30 -1.66; O 2.40 -1.98 1.30; O 1.65 -0.35 2.96; Al 3.05 -0.33 1.67; Al 2.91 1.80 -0.73; O -0.54 -3.52 -0.36"}, "hops": [{"neighbours_at_the_top_Å": "O 2.21, O 2.24, O 2.46, Al 2.49, O 2.66", "next_site_eV": 1.57, "neighbours_there_Å": "O 2.40, O 2.42, Al 2.45, O 2.47, O 2.52, O 2.54, O 2.62, Al 2.71", "guest_moves_Å": 5.9, "film's_largest_move_Å": 0.7, "lesser_sites_passed": 1}, {"top_eV": 2.6, "top_is": "the highest point of a pull or a band, as no saddle converged", "neighbours_at_the_top_Å": "O 2.30, O 2.33, Al 2.50, Al 2.52, Al 2.56, O 2.62, O 2.66, O 2.68", "next_site_eV": 1.44, "neighbours_there_Å": "O 2.20, O 2.40, O 2.49, O 2.49, O 2.51, O 2.53, O 2.55, Al 2.75, Al 2.79", "guest_moves_Å": 2.0, "film's_largest_move_Å": 0.7, "lesser_sites_passed": 1}, {"top_eV": 2.22, "neighbours_at_the_top_Å": "O 2.06, O 2.31, Al 2.51, Al 2.53, Al 3.00", "next_site_eV": 0.87, "neighbours_there_Å": "O 2.33, O 2.34, O 2.49, Al 2.57, O 2.64, Al 2.76, Al 3.01", "guest_moves_Å": 4.3, "film's_largest_move_Å": 0.8, "lesser_sites_passed": 1}], "film's_bonds_changed_at_the_end": "none", "lasting_change_in_the_film_eV": 0.0}}, "cell 3": {"search": "4 paths that a learned potential proposed, 283 pulls and 13 bands met 63 sites and 27 converged saddles, in 8,210 force calls, of which the last 4,718 gained little or nothing.", "barrier_eV": {"r²SCAN": 2.87, "r²SCAN+rVV10": 2.85, "PBEsol": 2.44, "HSE06": 2.87, "DD-PBE0": 2.93}, "r²SCAN": {"lowest_site": {"film's_bonds_changed": "none", "neighbours_Å": "O 2.30, O 2.56, Al 2.72, Al 2.91, Al 2.91", "guest's_Bader_charge_e": 0.03, "cell's_moment_μB": 1.0, "guest's_Hirshfeld_moment_μB": 0.38, "highest_filled_level": {"over_the_film's_valence_edge_eV": 2.42, "share_on_the_guest": 0.4}, "lowest_empty_level": {"over_the_film's_valence_edge_eV": 3.31, "share_on_the_guest": 0.36}, "film's_strain_energy_eV": 0.39, "atoms_within_3.6_Å_of_the_guest_xyz": "O 1.68 1.09 -1.14; O -1.38 2.07 0.63; Al -1.47 0.99 2.06; Al 0.94 -2.75 -0.12; Al -1.39 -1.73 -1.88; O -2.40 -1.70 -0.44; O 1.82 -1.95 1.37; O 0.09 0.91 2.91; Al 2.29 -0.24 -2.01; O 1.14 2.66 1.18; O 0.19 -2.60 -1.80; O 2.48 -1.71 -1.05; O -1.45 1.88 -2.13; Al 2.13 2.43 -0.20; O -1.78 -0.64 2.67; Al -2.57 1.97 -0.74; O -0.57 -3.30 0.73; O -1.53 -0.47 -3.05; Al -0.28 0.81 -3.39; O 1.17 -0.32 -3.39"}, "highest_top": {"distance_from_the_lowest_site_Å": 7.9, "film's_bonds_changed_since_then": {"broken": {"Al–O": 5}, "made": {"Al–O": 5}}, "neighbours_Å": "O 2.17, O 2.28, Al 2.41, Al 2.42, O 2.45, O 2.48, Al 2.94", "guest's_Bader_charge_e": -0.09, "cell's_moment_μB": 1.0, "guest's_Hirshfeld_moment_μB": 0.25, "highest_filled_level": {"over_the_film's_valence_edge_eV": 3.03, "share_on_the_guest": 0.26}, "film's_strain_energy_eV": 2.6, "atoms_within_3.6_Å_of_the_guest_xyz": "O 1.73 0.67 1.13; O -1.20 -1.63 -1.06; Al -2.23 -0.04 -0.91; Al 0.35 0.85 2.24; O 1.49 -1.90 -0.41; O -0.28 0.81 -2.33; Al 0.31 -1.77 -2.09; O -2.36 1.54 0.10; O 0.70 2.67 -0.64; Al -0.95 2.79 0.01; Al 2.25 2.03 0.13; O -0.49 2.43 1.77; Al 2.73 -0.84 -1.10; O -0.16 -0.63 3.21; O 1.94 -1.05 -2.67; O 3.18 0.85 -1.09; Al 0.20 2.56 -2.47"}, "hops": [{"top_eV": 2.86, "neighbours_at_the_top_Å": "O 2.27, O 2.33, O 2.35, Al 2.44, O 2.58, O 2.64, Al 2.69, O 2.69, Al 2.85", "next_site_eV": 2.33, "neighbours_there_Å": "O 2.38, O 2.49, Al 2.54, Al 2.55, O 2.56, O 2.56, O 2.56, Al 2.60, O 2.62, Al 2.87", "guest_moves_Å": 5.8, "film's_largest_move_Å": 1.0, "lesser_sites_passed": 3}, {"top_eV": 2.79, "neighbours_at_the_top_Å": "O 2.19, Al 2.35, Al 2.49, O 2.51, Al 2.52, O 2.54", "next_site_eV": 2.45, "neighbours_there_Å": "O 2.19, O 2.26, Al 2.37, O 2.39, Al 2.58, Al 2.65, O 2.68", "guest_moves_Å": 1.7, "film's_largest_move_Å": 0.6}, {"top_eV": 2.87, "neighbours_at_the_top_Å": "O 2.17, O 2.28, Al 2.41, Al 2.42, O 2.45, O 2.48, Al 2.94", "next_site_eV": 0.49, "neighbours_there_Å": "O 2.37, O 2.50, Al 2.55, O 2.65", "guest_moves_Å": 4.9, "film's_largest_move_Å": 2.0, "lesser_sites_passed": 1}], "film's_bonds_changed_at_the_end": {"broken": {"Al–O": 3}, "made": {"Al–O": 8}}, "lasting_change_in_the_film_eV": 0.16}}, "cell 4": {"search": "6 paths that a learned potential proposed, 308 pulls and 21 bands met 71 sites and 24 converged saddles, in 8,622 force calls, of which the last 4,809 gained little or nothing.", "barrier_eV": {"PBEsol": 2.71, "HSE06": 2.95, "DD-PBE0": 2.83}, "r²SCAN": {"lowest_site": {"film's_bonds_changed": "none", "neighbours_Å": "O 2.51, O 2.66, Al 2.84", "guest's_Bader_charge_e": 0.12, "cell's_moment_μB": 1.0, "guest's_Hirshfeld_moment_μB": 0.38, "highest_filled_level": {"over_the_film's_valence_edge_eV": 2.74, "share_on_the_guest": 0.4}, "lowest_empty_level": {"over_the_film's_valence_edge_eV": 3.39, "share_on_the_guest": 0.35}, "film's_strain_energy_eV": 0.18}, "highest_top": {"distance_from_the_lowest_site_Å": 5.5, "film's_bonds_changed_since_then": {"broken": {"Al–O": 1}, "made": {"Al–O": 2}}, "neighbours_Å": "O 2.18, O 2.19, O 2.22, Al 2.38, O 2.48, Al 2.64", "guest's_Bader_charge_e": 0.23, "cell's_moment_μB": 1.0, "guest's_Hirshfeld_moment_μB": 0.17, "film's_strain_energy_eV": 2.17}, "hops": [{"top_eV": 0.56, "neighbours_at_the_top_Å": "O 2.50, O 2.68, Al 3.17", "next_site_eV": 0.36, "neighbours_there_Å": "O 2.50, O 2.68, Al 3.16", "guest_moves_Å": 0.0, "film's_largest_move_Å": 0.9}, {"neighbours_at_the_top_Å": "O 2.18, O 2.19, O 2.22, Al 2.38, O 2.48, Al 2.64", "next_site_eV": 2.05, "neighbours_there_Å": "O 2.23, Al 2.39, O 2.48, Al 2.52, O 2.55, O 2.60, O 2.70, Al 2.71", "guest_moves_Å": 6.7, "film's_largest_move_Å": 0.4, "lesser_sites_passed": 1}, {"top_eV": 2.37, "neighbours_at_the_top_Å": "O 2.21, Al 2.39, O 2.47, Al 2.51, O 2.54, O 2.57, Al 2.70", "next_site_eV": 1.73, "neighbours_there_Å": "O 2.25, O 2.46, O 2.47, Al 2.47, Al 2.55, O 2.58, O 2.61, Al 2.82", "guest_moves_Å": 1.3, "film's_largest_move_Å": 0.9, "lesser_sites_passed": 1}, {"top_eV": 2.64, "neighbours_at_the_top_Å": "O 2.27, O 2.42, O 2.47, Al 2.48, O 2.49, Al 2.59, O 2.62, O 2.67, Al 2.74", "next_site_eV": 1.22, "neighbours_there_Å": "O 2.27, O 2.29, Al 2.46, O 2.52, O 2.54, O 2.65, O 2.69, Al 2.69", "guest_moves_Å": 0.3, "film's_largest_move_Å": 2.0}, {"top_eV": 1.99, "neighbours_at_the_top_Å": "O 2.07, O 2.26, O 2.34, O 2.63, Al 2.67", "next_site_eV": 1.46, "neighbours_there_Å": "O 2.19, O 2.34, O 2.41, Al 2.62, O 2.70, Al 2.72, Al 2.81", "guest_moves_Å": 4.3, "film's_largest_move_Å": 0.6, "lesser_sites_passed": 1}, {"top_eV": 1.82, "neighbours_at_the_top_Å": "O 2.09, O 2.32, Al 2.38, O 2.59, Al 2.81", "next_site_eV": 1.54, "neighbours_there_Å": "O 2.26, O 2.28, O 2.41, O 2.53, O 2.57, Al 2.60", "guest_moves_Å": 2.7, "film's_largest_move_Å": 0.5}], "film's_bonds_changed_at_the_end": {"broken": {"Al–O": 4}, "made": {"Al–O": 6}}, "lasting_change_in_the_film_eV": -0.08}}}, "doubts": ["Some of these results are doubtful; see the notes after them."], "notes_on_the_results": {"doubts": ["At the highest top in cell 1, in r²SCAN, r²SCAN+rVV10, PBEsol and HSE06, an electron lies in the film, away from the guest.", "At the highest top in cell 1, in DD-PBE0, much of the spin lies in the film, away from the guest."]}, "run_times": ["further relaxations at one charge, in r²SCAN at the searches' cutoff, in our DFT code, 4 runs (111 atoms): 61 to 107 s each on one H100.", "a stretch of the search for hops, in r²SCAN at the searches' cutoff, in our DFT code, 8 runs (111 atoms): 472 to 869 s each on one H100.", "searches for saddles and their ends with a learned potential, and not DFT, 8 runs (111 atoms): 317 to 429 s each on one shared H100.", "saddles from proposed paths, in r²SCAN at the searches' cutoff, in our DFT code, 4 runs (111 atoms): 66 to 351 s each on one H100.", "single points in r²SCAN, with the search for lower states, in our DFT code, 13 runs (110 to 111 atoms): 38 to 510 s each on 8 vCPUs (AMD EPYC 9755, Intel Xeon Platinum 8488C).", "single points in r²SCAN, then r²SCAN+rVV10, then PBEsol, with the search for lower states, in our DFT code, 10 runs (111 atoms): 131 to 823 s each on 8 vCPUs (AMD EPYC 9755, Intel Xeon Platinum 8259CL).", "single points in HSE06, then DD-PBE0, with the search for lower states, in our DFT code, 10 runs (111 atoms): 20 to 47 s each on one H100.", "relaxations of the film with the guest taken out, in r²SCAN at the searches' cutoff, in our DFT code, 5 runs (110 atoms): 51 to 205 s each on 4 vCPUs (AMD EPYC 9755).", "bands that could complete a lower chain, in r²SCAN at the searches' cutoff, in our DFT code, 2 runs (111 atoms): 50 to 98 s each on one H100."]}